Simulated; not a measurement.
{"formula": "Ag5SeO6", "space_group": "C2/m", "property": "electric field gradients and quadrupole couplings", "method": {"name": "r²SCAN", "program": "dft", "known_error": "In our tests on 74 crystals, 83 quadrupole couplings of various elements lay typically 10% from the measured ones, and within 25% four times in five, though small ones can be far off."}, "notes": ["The gradients are for atoms at rest. Vzz is the tensor's principal value of largest size. A coupling is the size of eQVzz/h, for the isotope's tabulated quadrupole moment Q (Stone, IAEA, INDC(NDS)-0833, 2021). A site's number counts its element's sites in the structure's order."], "caution": "Some of these results are doubtful; see the notes after them.", "structure": {"cell": {"a": 5.942, "b": 10.026, "c": 5.819, "beta": 116}, "sites": [["Ag", "2a", 0, 0, 0], ["Ag", "4g", 0, 0.3382, 0], ["Ag", "4h", 0, 0.1756, 0.5], ["Se", "2d", 0, 0.5, 0.5], ["O", "4i", 0.2863, 0, 0.6441], ["O", "8j", 0.1909, 0.3704, 0.7271]], "relaxed_in": "r²SCAN", "starting_structure": "a calculated one from the Alexandria database"}, "values": {"sites": {"Ag1": {"Vzz_1e21_V_per_m2": -8.48, "asymmetry": 0.88}, "Ag2": {"Vzz_1e21_V_per_m2": -8.9, "asymmetry": 0.1}, "Ag3": {"Vzz_1e21_V_per_m2": 9.38, "asymmetry": 0.39}, "Se": {"Vzz_1e21_V_per_m2": -4.65, "asymmetry": 0.15}, "O1": {"Vzz_1e21_V_per_m2": 14.7, "asymmetry": 0.32, "Vzz_axis": "towards a neighbouring Se", "isotope": "17O", "quadrupole_coupling_size_MHz": 9.1, "highest_NQR_line_MHz": 2.68}, "O2": {"Vzz_1e21_V_per_m2": 11.4, "asymmetry": 0.84, "Vzz_axis": "towards a neighbouring Se", "isotope": "17O", "quadrupole_coupling_size_MHz": 7.07, "highest_NQR_line_MHz": 1.92}}}, "ground_state": {"method": "r²SCAN", "program": "dft", "energy_above_hull_meV_per_atom": 81, "magnetic_order": "none"}, "notes_on_the_results": {"notes": ["By Löwdin's projections, O1's p orbital along the axis of Vzz holds 1.41 electrons, and the two across it 1.80 each on average; O2's p orbital along the axis of Vzz holds 1.46 electrons, and the two across it 1.76 each on average. These counts move charge from anions to cations, so they compare only between sites with like neighbours, and to about 0.03 electron. In our tests such counts followed large changes of a gradient, but not always those of about 10%.", "At Ag1, Ag2, Ag3 and Se, a coarser mesh of k-points may change the gradient by up to a quarter, or by 0.04 × 10²¹ V/m² where it is small.", "Where the asymmetry is near 1, Vzz's sign and axis say little.", "The remaining notes are on the crystal's structure and ground state.", "By the formula's charges, there are holes on its Ag or its anions, which r²SCAN may spread too far. So the real crystal may have moments or a gap, as most other salts with such holes do in our calculations."]}, "run_times": {"this_property": ["r²SCAN single point with electric field gradients, 2 runs (12 atoms): 17 s (648 k-points) and 19 s (11×11×11 k-mesh) on 16 vCPUs (Intel Xeon).", "r²SCAN single point (12 atoms, 648 k-points): 25 s on 16 vCPUs (Intel Xeon).", "Together these used 16 vCPU-minutes."]}}